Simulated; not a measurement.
{"formula": "ScAl2", "space_group": "Fd-3m", "property": "relaxed structure and ground state", "method": {"name": "AM05", "program": "VASP 6.6.1", "in_general": "The crystal is relaxed with density functional theory in VASP, a plane-wave PAW code, using AM05, a GGA functional, with spin. DFT starts from a learned potential's guess (PET-MAD or PET-OMat) where that lies near the starting structure, and from the starting structure too where the guess goes far. A few collinear magnetic orders are tried wherever a moment survives, and the relaxation keeps the starting symmetry unless such an order lowers it. All this is at 0 K, for perfectly ordered crystals, without zero-point energy, spin–orbit coupling, a Hubbard U or long-range dispersion forces. VASP gives the energies, forces and stresses, and our own optimiser moves the atoms and the cell, with the stress corrected for the finite cutoff."}, "structure": {"origin_choice": 2, "cell": {"a": 7.529}, "sites": [["Sc", "8a", 0.125, 0.125, 0.125], ["Al", "16d", 0.5, 0.5, 0.5]], "relaxed_in": "AM05", "starting_structure": "a calculated one from the Materials Project", "before_relaxation": {"space_group": "Fd-3m", "origin_choice": 2, "cell": {"a": 7.555}, "sites": [["Sc", "8a", 0.125, 0.125, 0.125], ["Al", "16d", 0.5, 0.5, 0.5]]}}, "values": {"volume_Å3_per_atom": 17.79, "density_g_per_cm3": 3.08, "formation_energy_eV_per_atom": -0.486, "band_gap_eV": 0.0, "magnetic_order": "none"}, "notes_on_the_results": {"notes": ["Relaxed ScAl₂: space group Fd-3m, 6 atoms in the primitive cell, 17.79 Å³ per atom, 3.08 g/cm³", "Neighbours: Sc has 12 Al at 3.12 Å and 4 Sc at 3.26 Å. Al has 6 Al at 2.66 Å and 6 Sc at 3.12 Å [icosahedron].", "Formation energy: −0.486 eV per atom, from hcp Sc (space group P6_3/mmc) and fcc Al (space group Fm-3m).", "Magnetism: no moments. No lower state came from starting with parallel spins.", "Band gap (AM05): none, so it is a metal. The density of states at the Fermi level, averaged over about 0.1 eV, is 0.63 per eV per atom."]}, "run_times": {"this_calculation": ["VASP, AM05 single point, 4 runs (6 atoms): from 12 s (6×6×6 k-mesh, light settings) to 34 s (432 k-points) on 16 vCPUs (AMD EPYC), summing to 77 s.", "The learned potential PET-OMat, finite-difference Hessian to precondition DFT's relaxation (6 atoms): 6 s on 4 vCPUs (Intel Xeon).", "VASP, AM05 relaxation (6 atoms, 6×6×6 k-mesh, 3 steps): 65 s on 16 vCPUs (AMD EPYC).", "VASP, AM05 single point with band energies (6 atoms, 432 k-points, bands at 45 k-points): 35 s on 16 vCPUs (AMD EPYC).", "Together these used 48 vCPU-minutes."]}}